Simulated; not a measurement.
{"series": "Capture at the (0/-1) level of Al_Zn in crystalline InGaZnO₄, with Ga and Zn ordered in rows, alone and with a neighbouring defect", "what_changes": "the neighbour", "about": "These values are gathered from the members' own records, and the series may have further members that aren't given here. A pair of members is compared in the methods that have both. The methods disagree on it if two put it in opposite orders, each by more than any stated margin, and it's otherwise too close to tell if one is within that margin. Signs are counted likewise. A percentage is null where the mean size is within the margin. Agreement between methods doesn't show that they're right.", "quantities": [{"quantity": "the level above the valence band, in eV", "methods_and_checks": ["DFT, in supercells of 120 to 224 sites, with the screened hybrid HSE06, r²SCAN with 1/ε∞ of exact exchange (DD-r²SCAN), the middle-range hybrid HISS and plain r²SCAN. Each has its own band edges and its own curves, along the line between the two charges' minima. A small v is a vacancy. HSE06's levels passed their lab check, missing 55 measured ones, mostly in Si, Ge and GaN, by 0.13 eV on average (10% of the gap), while HISS's and r²SCAN's failed it. HSE06's differences within a host missed by 0.14 eV, nearly their own mean size, its only three in oxides were about 0.4 eV too shallow, and no gate oxide or silicon nitride was checked."], "members": [{"member": "Al_Zn–v_In", "note": "It lies on site 2 of In's 2 kinds (6 O at a mean 2.19 Å in the crystal). 0 is never the stable charge. Its own record has further notes. The search for starts, in HSE06 or r²SCAN, met a state well under its own lowest Al_Zn–v_In(0), at this charge or another, in which the host had rearranged further or another defect had formed. That state wasn't taken as a start.", "HSE06": 0.76, "DD-r²SCAN": 1.44, "HISS": 1.36}, {"member": "Al_Zn–v_Zn", "note": "0 is never the stable charge. Its own record has further notes.", "HSE06": 0.84, "DD-r²SCAN": 1.51, "HISS": 1.4, "r²SCAN": 0.12}, {"member": "Al_Zn–O_i", "note": "0 is never the stable charge.", "HSE06": 1.82, "DD-r²SCAN": 2.4, "HISS": 2.27, "r²SCAN": 0.98}], "agreement": {"margin": 0.03, "all methods": {"on_each_member's_sign": {"agree": 3, "disagree": 0}, "on_each_pair's_order": {"agree": 3, "disagree": 0}}, "DD-r²SCAN against HSE06": {"on_each_member's_sign": {"agree": 3, "disagree": 0}, "on_each_pair's_order": {"agree": 3, "disagree": 0}, "mean_difference": 0.643, "mean_absolute_difference_as_percent_of_the_mean_size": 56.4, "mean_absolute_difference_in_changes_between_members_as_percent_of_their_mean_size": 9.4}, "HISS against HSE06": {"on_each_member's_sign": {"agree": 3, "disagree": 0}, "on_each_pair's_order": {"agree": 3, "disagree": 0}, "mean_difference": 0.537, "mean_absolute_difference_as_percent_of_the_mean_size": 47.1, "mean_absolute_difference_in_changes_between_members_as_percent_of_their_mean_size": 14.2}, "r²SCAN against HSE06": {"on_each_member's_sign": {"agree": 2, "disagree": 0}, "on_each_pair's_order": {"agree": 1, "disagree": 0}, "mean_difference": -0.78, "mean_absolute_difference_as_percent_of_the_mean_size": 58.6, "mean_absolute_difference_in_changes_between_members_as_percent_of_their_mean_size": 12.2}}}, {"quantity": "the mean of the two charges' relaxation energies, in eV", "methods_and_checks": ["DFT, in supercells of 120 to 224 sites, with the screened hybrid HSE06, r²SCAN with 1/ε∞ of exact exchange (DD-r²SCAN), the middle-range hybrid HISS and plain r²SCAN. Each has its own band edges and its own curves, along the line between the two charges' minima. A small v is a vacancy. These missed their lab check: 20 in HSE06, mostly in GaN, were too large by 0.17 eV on average (53% of their mean), as an offset and not a factor, though changes within a host were good to 28%."], "members": [{"member": "Al_Zn–v_In", "note": "It lies on site 2 of In's 2 kinds (6 O at a mean 2.19 Å in the crystal). 0 is never the stable charge. Its own record has further notes. HSE06's rests on an extended curve.", "HSE06": 1.22, "DD-r²SCAN": 1.39, "HISS": 1.5}, {"member": "Al_Zn–v_Zn", "note": "0 is never the stable charge. Its own record has further notes. r²SCAN's rests on an extended curve.", "HSE06": 1.12, "DD-r²SCAN": 1.32, "HISS": 1.42, "r²SCAN": 0.38}, {"member": "Al_Zn–O_i", "note": "0 is never the stable charge.", "HSE06": 1.57, "DD-r²SCAN": 1.68, "HISS": 1.8, "r²SCAN": 1.16}], "agreement": {"margin": 0.03, "all methods": {"on_each_member's_sign": {"agree": 3, "disagree": 0}, "on_each_pair's_order": {"agree": 3, "disagree": 0}}, "DD-r²SCAN against HSE06": {"on_each_member's_sign": {"agree": 3, "disagree": 0}, "on_each_pair's_order": {"agree": 3, "disagree": 0}, "mean_difference": 0.16, "mean_absolute_difference_as_percent_of_the_mean_size": 12.3, "mean_absolute_difference_in_changes_between_members_as_percent_of_their_mean_size": 20.0}, "HISS against HSE06": {"on_each_member's_sign": {"agree": 3, "disagree": 0}, "on_each_pair's_order": {"agree": 3, "disagree": 0}, "mean_difference": 0.27, "mean_absolute_difference_as_percent_of_the_mean_size": 20.7, "mean_absolute_difference_in_changes_between_members_as_percent_of_their_mean_size": 15.6}, "r²SCAN against HSE06": {"on_each_member's_sign": {"agree": 2, "disagree": 0}, "on_each_pair's_order": {"agree": 1, "disagree": 0}, "mean_difference": -0.575, "mean_absolute_difference_as_percent_of_the_mean_size": 42.8, "mean_absolute_difference_in_changes_between_members_as_percent_of_their_mean_size": 73.3}}}, {"quantity": "the classical barrier to capturing an electron, in eV, where the level is in the gap and the curves give one under 2.5", "methods_and_checks": ["DFT, in supercells of 120 to 224 sites, with the screened hybrid HSE06, r²SCAN with 1/ε∞ of exact exchange (DD-r²SCAN), the middle-range hybrid HISS and plain r²SCAN. Each has its own band edges and its own curves, along the line between the two charges' minima. A small v is a vacancy. These missed their lab check: half of 16 in HSE06 were 0.12 to 2.3 eV where the measured activation energy is under 0.09, so a high one doesn't show that the real capture is slow."], "members": [{"member": "Al_Zn–v_In", "note": "It lies on site 2 of In's 2 kinds (6 O at a mean 2.19 Å in the crystal). 0 is never the stable charge. Its own record has further notes. HSE06's, DD-r²SCAN's and HISS's rest on an extended curve."}, {"member": "Al_Zn–v_Zn", "note": "0 is never the stable charge. Its own record has further notes."}, {"member": "Al_Zn–O_i", "note": "0 is never the stable charge.", "HSE06": 0.05, "DD-r²SCAN": 0.01, "HISS": 0.01, "r²SCAN": 0.06}]}, {"quantity": "the classical barrier to capturing a hole, in eV, where the level is in the gap and the curves give one under 2.5", "methods_and_checks": ["DFT, in supercells of 120 to 224 sites, with the screened hybrid HSE06, r²SCAN with 1/ε∞ of exact exchange (DD-r²SCAN), the middle-range hybrid HISS and plain r²SCAN. Each has its own band edges and its own curves, along the line between the two charges' minima. A small v is a vacancy. These missed their lab check: half of 16 in HSE06 were 0.12 to 2.3 eV where the measured activation energy is under 0.09, so a high one doesn't show that the real capture is slow."], "members": [{"member": "Al_Zn–v_In", "note": "It lies on site 2 of In's 2 kinds (6 O at a mean 2.19 Å in the crystal). 0 is never the stable charge. Its own record has further notes. HSE06's and DD-r²SCAN's rest on an extended curve.", "HSE06": 0.04, "DD-r²SCAN": 0.0, "HISS": 0.0}, {"member": "Al_Zn–v_Zn", "note": "0 is never the stable charge. Its own record has further notes. HSE06's, DD-r²SCAN's, HISS's and r²SCAN's rest on an extended curve.", "HSE06": 0.01, "DD-r²SCAN": 0.02, "HISS": 0.0, "r²SCAN": 0.04}, {"member": "Al_Zn–O_i", "note": "0 is never the stable charge. r²SCAN's rests on an extended curve.", "r²SCAN": 0.0}]}]}